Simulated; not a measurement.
{"formula": "ZnZr4N2S", "space_group": "P-6m2", "property": "electric field gradients and quadrupole couplings", "method": {"name": "r²SCAN", "program": "dft", "known_error": "In our tests on 74 crystals, 83 quadrupole couplings of various elements lay typically 10% from the measured ones, and within 25% four times in five, though small ones can be far off."}, "notes": ["The gradients are for atoms at rest. Vzz is the tensor's principal value of largest size. A coupling is the size of eQVzz/h, for the isotope's tabulated quadrupole moment Q (Stone, IAEA, INDC(NDS)-0833, 2021). A site's number counts its element's sites in the structure's order."], "values": {"sites": {"Zn": {"Vzz_1e21_V_per_m2": -11.5, "asymmetry": 0.0, "isotope": "67Zn", "quadrupole_coupling_size_MHz": 33.8, "highest_NQR_line_MHz": 10.1}, "Zr1": {"Vzz_1e21_V_per_m2": -0.56, "asymmetry": 0.0, "isotope": "91Zr", "quadrupole_coupling_size_MHz": 2.4, "highest_NQR_line_MHz": 0.72}, "Zr2": {"Vzz_1e21_V_per_m2": 4.18, "asymmetry": 0.0, "isotope": "91Zr", "quadrupole_coupling_size_MHz": 17.8, "highest_NQR_line_MHz": 5.33}, "N": {"Vzz_1e21_V_per_m2": -0.01}, "S": {"Vzz_1e21_V_per_m2": 3.99, "asymmetry": 0.0, "isotope": "33S", "quadrupole_coupling_size_MHz": 6.69, "highest_NQR_line_MHz": 3.34}}}, "structure": {"cell": {"a": 3.332, "c": 12.949}, "sites": [["Zn", "1a", 0, 0, 0], ["Zr", "2g", 0, 0, 0.3601], ["Zr", "2h", "1/3", "2/3", 0.171], ["N", "2i", "2/3", "1/3", 0.2614], ["S", "1d", "1/3", "2/3", 0.5]], "relaxed_in": "r²SCAN", "starting_structure": "a calculated one from the Open Quantum Materials Database"}, "ground_state": {"method": "r²SCAN", "program": "dft", "energy_above_hull_meV_per_atom": 88, "magnetic_order": "none"}, "notes_on_the_results": {"notes": ["By Löwdin's projections, N's p orbital along the axis of Vzz holds 1.40 electrons, and the two across it 1.39 each on average. These counts move charge from anions to cations, so they compare only between sites with like neighbours, and to about 0.03 electron. In our tests an imbalance of under 0.2 electron followed the gradient poorly.", "At Zn, Zr1, Zr2 and S, a coarser mesh of k-points may change the gradient by up to a quarter, or by 0.04 × 10²¹ V/m² where it is small.", "At N the asymmetry comes out as 0.00, with Vzz along c, and 14N's coupling and highest NQR line as 0.0053 and 0.004 MHz. Only Vzz is given as a value, and it shows only that the gradient is near zero, since in a metal so small a one may be mostly the k-mesh's noise."]}, "run_times": {"this_property": ["r²SCAN single point with electric field gradients (8 atoms, 4,375 k-points): 16 s on 16 vCPUs (AMD EPYC).", "r²SCAN single point with electric field gradients (8 atoms, 1,805 k-points): 30 s on 4 vCPUs (AMD EPYC).", "r²SCAN single point (8 atoms, 900 k-points): 23 s on 4 vCPUs (AMD EPYC).", "Together these used 7.8 vCPU-minutes."]}}